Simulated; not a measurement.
{"formula": "CsRbCd2Sb2", "space_group": "P-3m1", "property": "band gap under pressure", "method": {"name": "r²SCAN+rVV10, from cells of slightly less and more volume with the shape and atoms relaxed, at 0 K", "program": "dft", "known_error": "In our tests of r²SCAN on nine mostly stiff crystals without moments, the gap's dE/d ln V was on average 1.0 eV from the measured one and its dE/dP 7 meV per GPa, though a soft crystal's error per GPa can be many times that."}, "notes": ["The remaining notes are on the crystal's structure and ground state.", "The ground state's two gaps alone don't show whether spin–orbit coupling has inverted the bands.", "With spin–orbit coupling a gap in r²SCAN+rVV10 is usually too narrow, unless the bands are inverted, so it needn't be nearer the real one than the gap without."], "caution": "Some of these results are doubtful; see the notes after them.", "values": {"gap_slope_with_pressure_meV_per_GPa": 120, "gap_slope_with_log_volume_eV": -2.57, "least_direct_gap_slope_with_log_volume_eV": -2.57, "hydrostatic_bulk_modulus_GPa": 21.5}, "structure": {"cell": {"a": 4.839, "c": 11.241}, "sites": [["Cs", "1a", 0, 0, 0], ["Rb", "1b", 0, 0, 0.5], ["Cd", "2d", "1/3", "2/3", 0.2628], ["Sb", "2d", "1/3", "2/3", 0.7405]], "relaxed_in": "r²SCAN+rVV10", "starting_structure": "a calculated one from the Open Quantum Materials Database"}, "ground_state": {"method": "r²SCAN+rVV10", "program": "dft", "energy_above_hull_meV_per_atom": 15, "band_gap_eV": 0.48, "band_gap_with_spin_orbit_eV": 0.29, "magnetic_order": "none"}, "notes_on_the_results": {"notes": ["With 2% less and more volume (steps of 0.02 in ln V), and the shape and atoms relaxed, the pressure changes by +0.45 and −0.41 GPa, which is a bulk modulus of 21.5 GPa. Each 1% of volume changes a by 0.16% and c by 0.67%.", "The r²SCAN+rVV10 gap changes by +52 meV when squeezed and by −51 meV when stretched, so dE/d ln V is −2.57 eV and dE/dP is 119.7 meV per GPa.", "The gap stays direct, so the least direct gap has nearly the same slope.", "Spin–orbit coupling may invert the bands, and these values, which leave it out, could then be far off.", "The remaining notes are on the crystal's structure and ground state.", "In r²SCAN+rVV10, a gap as narrow as this crystal's is often half the real one, or less."]}, "run_times": {"this_property": ["r²SCAN+rVV10 relaxation in a fixed cell, 5 runs (6 atoms, 243 k-points): from 6 s (1 step) to 23 s (2 steps) on 16 vCPUs (Intel Xeon), summing to 48 s.", "r²SCAN+rVV10 single point with band energies, 3 runs (6 atoms, 144 k-points): from 10 s (bands at 14 k-points) to 11 s (bands at 32 k-points) on 4 vCPUs (Intel Xeon), summing to 31 s.", "Together these used 15 vCPU-minutes."]}}